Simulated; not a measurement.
{"formula": "C10H9ClCuN2O5", "space_group": "C2/m", "property": "relaxed structure and formation energy", "method": {"name": "r²SCAN+rVV10", "program": "dft", "known_error": "On molecular and organic crystals with hydrogen in our tests, none with a Hubbard U, it put 14 formation energies 0.1 eV per atom below their measured enthalpies, and made volumes 5% too small, on average. Its competing phases and elements may have used any of our builds. Put on one zero, their energies agreed within 0.13 meV per atom in nine of ten, but about one magnetic run in fifty ended in another state."}, "notes": ["The hull is built from a list of measured and predicted phases of these elements, in the same method. Most of those were relaxed by a learned potential and then loosely by DFT, which in a few left the potential's cell as it was.", "In our tests the cohesive energies of 22 transition metals missed by 0.4 eV per atom on average, and a compound carries its elements' errors in proportion.", "The formation energy leaves out zero-point energy, which matters with so much hydrogen.", "The cohesive energy is relative to free atoms, and not to free molecules.", "An organic compound can lie far above the hull and still keep, since its bonds change only over high barriers.", "The groups are judged by their atoms' distances, and leave out bonds to metals.", "A label such as H1 counts that element's sites, in the structure's order.", "The formation energy is relative to N₂ molecules, H₂ molecules, fcc Cu, graphite, O₂ molecules and Cl₂ molecules.", "Our list of phases has no other structure of this formula, so none was compared.", "r²SCAN binds monovalent Cu in oxides too weakly against divalent Cu and the metal, by about 0.1 eV for each Cu atom in our test against measurement. So it makes Cu₂O unstable against CuO and Cu, though the real one is stable.", "Without a U, the gap in r²SCAN+rVV10 of a compound with moments on an open d shell can be several times too narrow.", "r²SCAN+rVV10 can choose the wrong magnetic order, or give one to a crystal that really has none."], "caution": "Some of these results are doubtful; see the notes after them.", "values": {"formation_energy_eV_per_atom": -0.133, "energy_above_hull_meV_per_atom": 511, "cohesive_energy_eV_per_atom": 4.68, "band_gap_eV": 1.82, "gap_is_direct": false, "least_direct_gap_eV": 1.9, "density_g_per_cm3": 2.01, "volume_Å3_per_atom": 9.93, "magnetic_order": "ferromagnetic", "kind_of_order_is_decided_in_this_method": false, "net_moment_μB_per_formula_unit": 1.0, "covalent_groups_of_non_metals_per_formula_unit": {"C10H8N2": 1, "OH": 1, "ClO4": 1}, "dimensions_of_bonding": 0, "is_polar": false, "nearest_neighbours_Å": {"H–O": 0.97, "H–C": 1.08, "N–C": 1.33, "O–Cl": 1.45, "Cu–O": 1.92}, "neighbours": {"N": "2 C at 1.33 and 1.35 Å (120° apart) and 1 Cu at 1.97 Å", "H1": "1 O at 0.97 Å, facing 1 O at 2.14 Å (O–H···O 150°)", "H2, H3, H4 and H5": "1 C at 1.08 Å", "Cu": "4 O (2 at 1.92 and 2 at 2.70 Å) and 2 N at 1.97 Å [CuO₂N₂ square, angles 82 to 97°]", "C1": "1 N at 1.35 Å and 2 C at 1.39 and 1.47 Å", "C2, C4 and C5": "1 H at 1.08 Å and 2 C at 1.39 Å (C–C–C 119°)", "C3": "1 H at 1.08 Å, 1 N at 1.33 Å and 1 C at 1.39 Å (N–C–C 122°)", "O1": "1 H at 0.97 Å and 2 Cu at 1.92 Å (Cu–O–Cu 96°)", "O2 and O3": "1 Cl at 1.45 Å", "O4": "1 Cl at 1.45 Å and 1 Cu at 2.70 Å (Cl–O–Cu 129°)", "Cl": "4 O at 1.45 Å"}, "shortest_distances_of_other_pairs_Å": {"Cu–C": 2.81, "Cu–Cu": 2.87}, "lowest_mixture_of_other_formulas": [{"formula": "NH4HCO3", "space_group": "Pccn", "share_of_atoms": 0.357, "formation_energy_eV_per_atom": -0.965, "structure_is_from": "the Materials Project"}, {"formula": "C", "share_of_atoms": 0.286}, {"formula": "NH4Cl", "space_group": "P-43m", "share_of_atoms": 0.214, "formation_energy_eV_per_atom": -0.706, "structure_is_from": "the Materials Project"}, {"formula": "CO2", "space_group": "Pa-3", "share_of_atoms": 0.107, "formation_energy_eV_per_atom": -1.384, "structure_is_from": "the Materials Project"}, {"formula": "Cu", "share_of_atoms": 0.036}], "energy_above_that_mixture_meV_per_atom": 511}, "structure": {"cell": {"a": 13.091, "b": 15.074, "c": 6.113, "beta": 112.77}, "sites": [["N", "8j", 0.0543, 0.1938, 0.2279], ["H", "4i", 0.1197, 0, 0.3333], ["H", "8j", 0.0544, 0.4158, 0.1791], ["H", "8j", 0.1214, 0.1195, 0.5333], ["H", "8j", 0.161, 0.4016, 0.614], ["H", "8j", 0.1936, 0.2501, 0.7956], ["Cu", "4g", 0, 0.095, 0], ["C", "8j", 0.033, 0.2752, 0.1281], ["C", "8j", 0.071, 0.3514, 0.2626], ["C", "8j", 0.1094, 0.1861, 0.4618], ["C", "8j", 0.1305, 0.3433, 0.5052], ["C", "8j", 0.1488, 0.2595, 0.6068], ["O", "4i", 0.0426, 0, 0.2278], ["O", "4i", 0.2455, 0, 0.6841], ["O", "4i", 0.3688, 0, 0.0871], ["O", "8j", 0.1997, 0.0789, 0.9698], ["Cl", "4i", 0.253, 0, 0.9275]], "relaxed_in": "r²SCAN+rVV10", "before_relaxation": {"source": "a measured one from the Crystallography Open Database", "space_group": "C2/m", "cell": {"a": 13.601, "b": 15.206, "c": 6.274, "beta": 113.59}, "sites": [["N", "8j", 0.0535, 0.1931, 0.2233], ["H", "4i", 0.1013, 0, 0.333], ["H", "8j", 0.0532, 0.4039, 0.1885], ["H", "8j", 0.1233, 0.1303, 0.5207], ["H", "8j", 0.1526, 0.3903, 0.5877], ["H", "8j", 0.1849, 0.252, 0.7536], ["Cu", "4g", 0, 0.0941, 0], ["C", "8j", 0.0322, 0.2737, 0.1274], ["C", "8j", 0.0681, 0.3487, 0.2582], ["C", "8j", 0.1094, 0.186, 0.4538], ["C", "8j", 0.1269, 0.3406, 0.4959], ["C", "8j", 0.1467, 0.2586, 0.5941], ["O", "4i", 0.0452, 0, 0.2197], ["O", "4i", 0.2426, 0, 0.7003], ["O", "4i", 0.3622, 0, 0.0905], ["O", "8j", 0.2004, 0.0775, 0.9766], ["Cl", "4i", 0.2511, 0, 0.9366]]}}, "measured": ["Measured at 295 K: a = 13.601 Å, b = 15.206 Å, c = 6.274 Å and β = 113.59° (Saravanan et al., Acta Crystallographica E, 2013; COD 2238706). The relaxed volume is 6.5% smaller. In the measured cell, the relaxed fractional coordinates put every atom but H within 0.13 Å of its measured place, and every H within 0.25 Å. A measured place of H is often rough, above all where it was found with X-rays, which hardly see H and put it too near the atom that it is bonded to."], "notes_on_the_results": {"notes": ["DFT reaches this structure both by itself and after a learned potential has taken the relaxation's first steps. No distortion of lower symmetry was looked for, except any that an order of spins or orbitals brings, so the crystal may be unstable against one.", "Its volume ends 6% smaller than in the measured structure from which it began. The calculation leaves out thermal and zero-point expansion.", "Through its 2 N and 4 O, Cu shares an edge with 1 Cu, and corners with 2 Cl. Through its 4 O, Cl shares corners with 2 Cu. That count leaves out C.", "The strongest bonds, judged by their lengths, form separate Cu₂C₂₀O₂N₄H₁₈ and ClO₄ groups, and the shortest contact between those is H–O at 2.14 Å. Between atoms other than H it is Cu–O at 2.70 Å.", "The magnetic order is undecided, since the lowest states are too close to rank with confidence.", "The band gap runs from the top of the valence bands at Γ in the majority spin to the bottom of the conduction bands at the zone-boundary point k = (1, 0, −0.5) in the other. The least direct gap within one spin lies at the zone-boundary point k = (1, 0, −0.5). Here k is in the reciprocal axes of the conventional cell."]}, "run_times": {"relaxation_and_ground_state": ["The learned potential PET-MAD, first guess at the structure, which DFT may not use (56 atoms): 36 s on 4 vCPUs (AMD EPYC).", "r²SCAN+rVV10 single point, 18 runs: from 6 s (56 atoms, 18 k-points, spin-polarised, light settings) to 32 s (112 atoms, 8 k-points, spin-polarised, light settings) on 16 vCPUs, summing to 5.2 min.", "r²SCAN+rVV10 relaxation, 8 runs: from 16 s (56 atoms, 80 k-points, 2 steps) to 2.0 min (56 atoms, 24 k-points, spin-polarised, 12 steps) on 16 vCPUs, summing to 6.9 min.", "r²SCAN+rVV10 single point with band energies, 3 runs (56 atoms, 90 k-points, spin-polarised): from 30 s (bands at 36 k-points) to 1.9 min (bands at 70 k-points) on 16 vCPUs, summing to 3.5 min.", "Together these used 4.2 vCPU-hours."]}}